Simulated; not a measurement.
{"property": "core-level binding energies and their shifts (XPS)", "surface": "bare Mo(110)", "species": "HexSH (hexanethiol), adsorbed whole. Its S is bonded to 2 Mo of the surface.", "structure_from": "r²SCAN+rVV10 in our DFT code relaxed it, after a search with a learned potential. It's the lowest structure found in which the adsorbate stays whole, but the search also met a lower product of a reaction. In that functional it lies at -2.25 eV from the clean slab and the free adsorbate.", "series": ["Core levels after adsorption of H2S and the thiols, RSH, on bare Mo(110), changing the group R", "Core levels after adsorption of HexSH on the close-packed faces of bare metals, changing the metal", "Core levels after adsorption of HexSH on the metals, nitrides and oxides that meet in selective deposition, changing the surface"], "slab": "The slab was cut from the bulk crystal, with 4 atomic layers. The lowest 2 are held at the bulk's places. Here its cell has 64 Mo, 6 C, S and 14 H in all, on 1.12 nm², which makes 0.89 of the added species per nm².", "definition": "A binding energy is the energy that takes one electron out of that atom's core shell, with the other electrons relaxed and the nuclei held, as in the main line of an X-ray photoelectron spectrum (XPS). It counts from the Fermi level. For a shift from a gas, the clean face's work function is added. A shift is this line less the other, so that a positive one is a higher binding energy. Its initial-state part is the change in the depth of the shell's Kohn–Sham level without a hole, and its final-state part is the rest, which is negative where the hole is better screened. Satellites, multiplets and vibrations are left out.", "method": "Plane-wave PAW DFT in VASP 6.6.1, in r²SCAN, RPBE and PBEsol, all on that one structure, with a cutoff of 450 eV, real-space projectors, Gaussian smearing of 0.15 eV, a Γ-centred 3×3 mesh, and the Coulomb kernel cut off across the vacuum. The PAW files are Mo_sv, C, S_GW and H. Each energy is the difference of two self-consistent total energies, with and without the hole (ΔSCF). The hole is spherical and has no spin, and the rest of the core is frozen. The runs have no spin. The electron goes to the Fermi level. Our own classical correction, for a charge and its mirror image with the calculated dipole, takes out the repulsion of the hole's periodic images. Charges are Bader's, from critic2, and count the hole's own. They're only a rough guide to a shift, since a hole makes its atom's basin swell, and the border between two atoms of one element moves easily. So a species' gain of Bader electrons overstates what the hole draws from the slab, most of all where its atom is bonded to the surface. A bond here is a distance within about 0.4 Å of the sum of two covalent radii.", "scale": "The calculation gives only differences, so each functional is made to match one measured line of each element, which no shift depends on: S 2p3/2 at 170.2 eV in H2S gas (as given by Jolly, 1980); C 1s at 290.84 eV in CH4 gas (as given by Wang and Chong, 2025); Mo 3d5/2 at 227.9 eV from the Fermi level in molybdenum (as given by the X-Ray Data Booklet).", "known_errors": "Our lab check was on faces of metals, clean and with atoms or small molecules. r²SCAN missed 19 measured shifts of the substrate's own top atoms by 0.07 eV on average, or 20% of their mean size (RPBE by 0.06 eV and PBEsol by 0.06 eV), and by 0.1 at most, and had the right sign in 15 of the 15 of 0.2 eV or more. It missed 34 binding energies by 0.20 eV on average, or 0.05% (RPBE by 0.26 eV and PBEsol by 0.27 eV), and by 0.7 at most. In a change of those from one species or surface to another it missed by 0.29 eV, or 23% of the changes' mean size. That met our own marks. It had no case like this one, with such a species on this sort of substrate, so these values' errors may be larger. On the molecules by which we chose the PAW files, r²SCAN's shifts differed on average from those of all-electron PySCF, whose whole core relaxes, by 0.29 eV for S (6%; 6 molecules; 0.05 eV in the final-state part alone), 0.05 eV for C (1%; 10 molecules; 0.03 eV in the final-state part alone) and 0.17 eV for Mo (3%; 4 molecules; 0.04 eV in the final-state part alone). In tests on Al, Cu or Ru, a line moved by 0.02 eV on average and 0.07 at most with the holes twice as far apart, at the same coverage (6 holes, in PBEsol); by 0.01 eV on average and 0.02 at most with a finer k-mesh (6 holes, in PBEsol); by 0.04 eV on average and 0.14 at most with a cutoff of 600 eV and exact projectors (6 holes, in r²SCAN). At the top of a tall species the holes' distance moved one by 0.11 eV. No thicker slab of a metal was tested. No shift of a surface species from a free molecule was checked against measurements, and such a one also has the error of the face's vacuum level. The lines are for this coverage, and include the field of the species in the other cells. In three PBEsol tests outside metals, a quarter of the coverage moved a line by 0.14 to 0.37 eV, or 14 to 27% of the species' change to the vacuum level. A line also depends on its structure: bonds 0.02 Å shorter moved one molecule's Hf 4f by 0.22 eV.", "substrate": {"about": "Its own lines are of a hole in a supercell of 64 atoms of the bulk crystal, at the slab's calculated lattice. The scales' crystals have lattices of their own, so even a pure metal's line can differ a little from the one that sets its scale.", "binding_energy_eV": {"Mo 3d5/2": {"r²SCAN": 227.9, "RPBE": 227.9, "PBEsol": 227.9}}, "clean_face's_work_function_eV": {"r²SCAN": 4.63, "RPBE": 4.45, "PBEsol": 4.74}, "work_function_with_the_species_in_r²SCAN_eV": 3.45}, "lines": [{"line": "S 2p3/2", "atom": "S1", "which_is": "S in HexSH, bonded to H and C, and to 2 Mo of the surface", "atoms_like_it_with_itself": 1, "bond_lengths_ang": {"H": [1.36], "C": [1.85], "surface Mo": [2.43, 2.44]}, "height_over_the_clean_face's_outermost_heavy_atom_ang": 2.1, "binding_energy_eV": {"r²SCAN": 164.06, "RPBE": 164.02, "PBEsol": 164.03}, "in_r²SCAN": {"bader_charge_without_and_with_the_hole_e": [-0.25, -0.39], "species'_gain_of_bader_electrons_with_the_hole": 0.78, "correction_for_the_hole's_images_already_included_eV": 0.0}}, {"line": "C 1s", "atom": "C2", "which_is": "C in HexSH, bonded to 2 H, C and S", "atoms_like_it_with_itself": 1, "bond_lengths_ang": {"H": [1.09, 1.1], "C": [1.52], "S": [1.85]}, "height_over_the_clean_face's_outermost_heavy_atom_ang": 3.4, "binding_energy_eV": {"r²SCAN": 285.18, "RPBE": 285.14, "PBEsol": 285.16}, "in_r²SCAN": {"bader_charge_without_and_with_the_hole_e": [-0.12, -1.07], "species'_gain_of_bader_electrons_with_the_hole": 0.73, "correction_for_the_hole's_images_already_included_eV": -0.03}}, {"line": "C 1s", "atom": "C3", "which_is": "C in HexSH, bonded to 2 H and 2 C", "atoms_like_it_with_itself": 3, "bond_lengths_ang": {"H": [1.1, 1.11], "C": [1.52, 1.52]}, "height_over_the_clean_face's_outermost_heavy_atom_ang": 3.4, "binding_energy_eV": {"r²SCAN": 284.81, "RPBE": 284.8, "PBEsol": 284.76}, "in_r²SCAN": {"bader_charge_without_and_with_the_hole_e": [-0.01, -1.11], "species'_gain_of_bader_electrons_with_the_hole": 0.45, "range_of_the_like_atoms'_initial-state_shifts_from_this_one_eV": [-0.08, 0.01], "correction_for_the_hole's_images_already_included_eV": -0.06}}, {"line": "C 1s", "atom": "C4", "which_is": "C in HexSH, bonded to 2 H and 2 C", "atoms_like_it_with_itself": 1, "bond_lengths_ang": {"H": [1.1, 1.1], "C": [1.52, 1.52]}, "height_over_the_clean_face's_outermost_heavy_atom_ang": 4.2, "doubt": "With a hole in every cell the work function is under 2 eV, so the species probably draws too many electrons. In one such test, putting the holes twice as far apart cut those by 30%, and the line by 0.11 eV. The hole draws much of an electron from the slab, although it lies over 4 Å above the surface. That state may be weak in a spectrum, whose main line would then lie higher.", "binding_energy_eV": {"r²SCAN": 285.64, "RPBE": 285.62, "PBEsol": 285.58}, "in_r²SCAN": {"bader_charge_without_and_with_the_hole_e": [0.07, -1.09], "species'_gain_of_bader_electrons_with_the_hole": 0.52, "correction_for_the_hole's_images_already_included_eV": -0.11}}, {"line": "C 1s", "atom": "C5", "which_is": "C in HexSH, bonded to 3 H and C", "atoms_like_it_with_itself": 1, "bond_lengths_ang": {"H": [1.09, 1.09, 1.09], "C": [1.52]}, "height_over_the_clean_face's_outermost_heavy_atom_ang": 3.9, "doubt": "With a hole in every cell the work function is under 2 eV, so the species probably draws too many electrons. In one such test, putting the holes twice as far apart cut those by 30%, and the line by 0.11 eV.", "binding_energy_eV": {"r²SCAN": 285.02, "RPBE": 285.02, "PBEsol": 284.91}, "in_r²SCAN": {"bader_charge_without_and_with_the_hole_e": [0.01, -1.12], "species'_gain_of_bader_electrons_with_the_hole": 0.39, "correction_for_the_hole's_images_already_included_eV": -0.1}}, {"line": "Mo 3d5/2", "atom": "Mo6", "which_is": "surface Mo bonded to 10 Mo, and to S of the species", "atoms_like_it_with_itself": 2, "bond_lengths_ang": {"Mo": "2.69 to 3.17", "species S": [2.44]}, "height_over_the_clean_face's_outermost_heavy_atom_ang": 0.1, "binding_energy_eV": {"r²SCAN": 227.72, "RPBE": 227.7, "PBEsol": 227.7}, "shifts": [{"from": "the substrate's own line", "eV": {"r²SCAN": -0.18, "RPBE": -0.19, "PBEsol": -0.19}, "initial-state_part_in_r²SCAN_eV": -0.07, "final-state_part_in_r²SCAN_eV": -0.11}], "in_r²SCAN": {"bader_charge_without_and_with_the_hole_e": [0.12, -0.33], "correction_for_the_hole's_images_already_included_eV": 0.0}}], "agreement_of_the_functionals": {"shifts_whose_sign_they_agree_on": 1, "shifts_whose_sign_they_disagree_on": 0, "their_mean_span": "0.01 eV, or 8% of the shifts' mean size"}, "clean_face's_top_atoms'_binding_energies_in_r²SCAN_eV": ["Mo bonded to 10 Mo, 0.0 Å deep: 227.71", "Mo bonded to 14 Mo, 2.1 Å deep: 228.03"], "structure": {"about": "In Å, with z along the outward normal. The atoms with lines are numbered, and the rest of the species and the slab's nearest atoms follow.", "cell_ang": [[10.891, 0.0, 0.0], [-3.63, 10.268, 0.0], [0.0, 0.0, 22.0]], "atoms": ["S1 0.00 0.00 0.00", "C2 -1.22 -0.44 1.32", "C3 -2.73 1.61 1.39", "C4 -1.67 0.77 2.11", "C5 -4.21 5.19 1.83", "Mo6 -0.44 1.32 -2.00", "C -4.01 3.79 1.28", "C -2.96 2.97 2.02", "H -4.96 5.74 1.26", "H -3.28 5.76 1.79", "H -4.54 5.15 2.88", "H -3.65 3.89 0.23", "H -4.96 3.25 1.23", "H -2.01 3.53 2.03", "H -3.27 2.86 3.07", "H -2.39 1.77 0.35", "H -3.67 1.05 1.34", "H -2.07 0.43 3.08", "H -0.81 1.40 2.35", "H -0.71 -1.19 1.93", "H -2.05 -0.92 0.78", "H 0.98 0.34 0.88", "Mo -4.03 3.87 -2.03", "Mo 0.56 -1.30 -1.98", "Mo -3.14 1.30 -2.05", "Mo -1.29 0.01 -4.18", "Mo -1.29 3.87 -2.07", "Mo 0.51 2.60 -4.21", "Mo 2.35 1.31 -2.08", "Mo -2.24 -1.29 -2.09", "Mo -2.21 2.58 -4.19", "Mo 1.41 0.02 -4.18", "Mo 1.42 3.87 -2.05", "Mo -4.93 6.43 -2.06"]}, "run_times": ["the ground state of a slab in VASP, in PBEsol and then RPBE and then r²SCAN (85 atoms): 2,650 s on 16 vCPUs (Intel Xeon).", "a core hole of a slab in VASP, in PBEsol and then RPBE and then r²SCAN, 6 runs (85 atoms): 1,982 to 4,434 s each on 16 vCPUs (AMD EPYC, Intel Xeon)."]}